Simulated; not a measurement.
{"formula": "CoPd", "space_group": "R-3m", "property": "orbital make-up of the electronic states", "method": {"name": "r²SCAN, with Löwdin's projections of the states", "program": "our DFT code", "known_error": "In our tests on 61 crystals, our DFT code and VASP agreed within 0.05 eV on a centre and 1 point on a share nine times in ten, but another choice of orbitals often changes a share by 10 to 60% of itself, and typically moves a centre by 0.1 eV, or by 0.3 for an early metal's d and 0.7 for a metal's p."}, "notes": ["Our DFT code projects the states on free atoms' orbitals, made orthogonal by Löwdin's method, and our own script averages over energy, so counts and shares are approximate.", "A shell's centre is the mean energy of the middle 80% of its filled states, over all its element's atoms, and its marks are the means around their 10% and 90% points. Its count includes its share of the bonds, so a formally empty shell has one too.", "Energies are from the Fermi level, and states are counted down to −12 eV. A shell may have gaps between its marks, so its centre is a mean and needn't be a level. Weight in a distant band can pull a mark far out, and the centre too.", "Densities of states are of both spins, and are converged to about 5%, except beside narrow peaks and in dips. Those at the Fermi level are averaged over about 0.1 eV, so beside a steep edge they take in its tail.", "The rest of the states lies in shells that aren't named, such as most elements' outer s, or in no orbital, as between the atoms. Most metals' empty p shells aren't projected on, so their neighbours' counts and shares take in part of that weight.", "The remaining notes are on the crystal's structure and ground state.", "r²SCAN puts the magnetic metals Cr, Fe and Co too low in energy beside many of their compounds, so one that has been made can seem unstable, most of all where that element is among its competing phases.", "r²SCAN can give a metal moments that are too large, or that the real one lacks, and can choose the wrong order."], "values": {"filled_shells": {"Co 3d": {"electrons_per_atom": 7.7, "centre_eV": -2.65, "lower_mark_eV": -4.7, "upper_mark_eV": -0.6}, "Pd 4d": {"electrons_per_atom": 9.3, "centre_eV": -3.4, "lower_mark_eV": -5.5, "upper_mark_eV": -1.2}}, "states_at_the_fermi_level_per_eV_per_atom": 1.07, "mean_states_per_eV_per_atom_in_ranges_from_the_fermi_level": {"−1.5 to 0 eV": 1.19, "−0.3 to 0 eV": 1.19, "0 to 0.3 eV": 0.88, "0 to 1.5 eV": 0.91}, "shares_at_the_fermi_level_percent": {"Co 3d": 62, "Pd 4d": 28, "the rest": 11}, "states_at_the_fermi_level_per_eV_per_atom_of_its_element": {"Co 3d": 1.32, "Pd 4d": 0.59}}, "structure": {"cell": {"a": 2.658, "c": 12.847}, "sites": [["Co", "3a", 0, 0, 0], ["Pd", "3b", 0, 0, 0.5]], "relaxed_in": "r²SCAN", "starting_structure": "a calculated one from the Materials Project"}, "ground_state": {"method": "r²SCAN", "program": "our DFT code", "energy_above_hull_meV_per_atom": 128, "magnetic_order": "ferromagnetic"}, "notes_on_the_results": {"notes": ["Within 1.5 eV of the Fermi level the density of states, per eV and atom and averaged over about 0.1 eV, is highest (1.75) at the lower end of that range. Within 1.5 eV of the Fermi level it is lowest (0.32) at the upper end of that range.", "The remaining notes are on the crystal's structure and ground state.", "Another structure of this formula, one built by analogy with a form of CoPt, in space group P4/mmm, lies 50 meV per atom below the crystal."]}, "run_times": {"this_property": ["Our DFT code, r²SCAN single point with density of states (2 atoms, 16×16×16 k-mesh, 29×29×29 k-mesh for the density of states, spin-polarised): 19 s on 16 vCPUs (AMD EPYC)."]}}